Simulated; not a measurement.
{"formula": "CeMnGe", "space_group": "P4/nmm", "property": "a calculation that gave no result", "of": {"calculation": "a slab", "settings": {"faces": 3, "most_electrons": 2100, "hybrid_electrons": 1200, "states": true, "thickness": 12, "hybrid": false}, "face": "(1 0 0)", "cut": "2 of 2"}, "method": {"name": "a slab, for the crystal as relaxed in r²SCAN", "program": "dft"}, "notes": ["The remaining notes are on the crystal's structure and ground state.", "r²SCAN leaves the 4f electron of trivalent Ce at the Fermi level, which can make an insulator a metal. A partly filled 4f shell has several states in r²SCAN, and a calculation can end in one that is up to 0.1 eV per atom above the lowest.", "r²SCAN can give a metal moments that are too large, or that the real one lacks, and can choose the wrong order.", "r²SCAN's large moments on Mn made several metals' volumes over 5% too large in our tests."], "caution": "The crystal's structure or ground state is in some doubt; see the notes after the results.", "structure": {"origin_choice": 2, "cell": {"a": 4.205, "c": 7.432}, "sites": [["Ce", "2c", 0.25, 0.25, 0.3401], ["Mn", "2a", 0.75, 0.25, 0], ["Ge", "2c", 0.25, 0.25, 0.7895]], "relaxed_in": "r²SCAN", "starting_structure": "a calculated one from the Materials Project"}, "ground_state": {"method": "r²SCAN", "program": "dft", "energy_above_hull_meV_per_atom": 0, "magnetic_order": "antiferromagnetic"}, "notes_on_the_results": {"notes": ["The slab of (1 0 0) gave no values. A run needed more time or memory than it was given.", "The remaining notes are on the crystal's structure and ground state.", "In its magnetic order, a distortion strains the crystal by up to 0.7% and shifts atoms by up to 0.03 Å, which is averaged out in the structure that is given."]}, "run_times": {"this_calculation": ["The learned potential PET-OMat, first guess at the structure, which DFT may not use (12 atoms): 10 s on 4 vCPUs (AMD EPYC).", "The learned potential PET-OMat, screening and relaxations of candidate slabs, 3 runs (at most 96 atoms): from 47 s (1 face) to 3.3 min (12 faces) on 16 vCPUs (AMD EPYC), summing to 5.2 min.", "r²SCAN relaxation in a fixed cell, 2 runs (spin-polarised, cell with vacuum): 2.6 min (12 atoms, 81 k-points, 4 steps) and 36 min (36 atoms, 27 k-points, 7 steps) on 16 vCPUs (AMD EPYC).", "r²SCAN relaxation in a fixed cell (36 atoms, 27 k-points, spin-polarised, cell with vacuum, 8 steps): 2.7 h on 32 vCPUs (AMD EPYC).", "r²SCAN single point, 4 runs (12 atoms, spin-polarised): from 2.0 min (845 k-points) to 3.8 min (936 k-points) on 16 vCPUs (AMD EPYC), summing to 11 min.", "r²SCAN single point, 2 runs (36 atoms, 52 k-points, spin-polarised, cell with vacuum): 1.9 to 3.3 h each on 32 vCPUs (Intel Xeon).", "r²SCAN single point, with its SCF unconverged, 2 runs (36 atoms, 52 k-points, spin-polarised, cell with vacuum): 33 to 61 min each on 16 vCPUs (AMD EPYC).", "r²SCAN relaxation in a fixed cell, with its SCF unconverged, 2 runs (36 atoms, 27 k-points, spin-polarised, cell with vacuum): 23 to 39 min each on 16 vCPUs (AMD EPYC).", "r²SCAN relaxation in a fixed cell, unfinished (36 atoms, 27 k-points, spin-polarised, cell with vacuum): 5.0 h on 32 vCPUs (AMD EPYC).", "Together these used 469 vCPU-hours."]}}